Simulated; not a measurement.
{"material": "amorphous SiO₂/largely crystalline HfO₂ with an oxide layer of Bi, at 3.6×10¹⁴ cations/cm²", "family": "thinner and thicker dipole layers between amorphous silica and largely crystalline hafnia", "design": {"dopant": "Bi", "codopant": null, "share": 50, "cations": 4}, "added_cations_1e14_per_cm2": {"Bi": 3.63}, "method": "Learned potentials made this structure. NEP89 quenched the two films, and PET-MAD relaxed them, and then, with every mass set to 25 u, melted the middle of the stack at 5000 K, held it at 3200 K for 4.5 ps, cooled it to 1400 K in 9 ps and then to 100 K, and relaxed it. r²SCAN at 500 eV (PAW, Γ point, dipole correction) then relaxed it for up to 12 steps, towards 0.12 eV/Å. Atoms tagged 0 stayed where the potentials put them, and those tagged 2 moved as one body. The undoped stacks' and crystalline oxides' values were calculated beforehand in the DFT code, with the same PAW files. A threshold shift is the vacuum step of a blank, which is the same stack with a layer of HfO₂, less this stack's. The blank's layer has as many cations as this one. What HSE06 adds to the blank is taken from a blank with eight. No cell was tested for whether bonds still join the silica to the hafnia.", "check_against_measurements": "At this dose the method failed its check. With La, Al and Y, mean shifts from the blank were 0.165 V off, where predicting no shift gives 0.166, though the three came out in the measured order. From the stack with no layer, which wasn't the check's zero, they were 0.05 V off. The measured values were interpolated or scaled from other doses, and the other elements and quantities are unchecked at this one. No measured shift was compared for Bi.", "limits": "There is no silicon channel, gate metal or fixed charge, and the layer was put at the interface by hand. The potentials have no explicit long-range electrostatics. PET-MAD's energies favour large dipoles more than r²SCAN's do, so it probably exaggerates differences between layers. The slab's free faces can set its gap. The melt's height is fixed by an assumed volume for each oxide, which the added thickness mostly repeats.", "note": "This is one small glass. Its step scatters from glass to glass by 0.6 to 1.2 V, depending on the layer, so only the mean of many is a prediction. A state's shares are as the DFT code divides it among the atoms, and another division would give other shares.", "zero_of_the_shifts": "The blank only adds HfO₂ to HfO₂, which should shift nothing, yet its vacuum step lies 0.21 ± 0.05 V from that of the stack with no layer, for an unknown cause. So the zero of these shifts is unsure by about that much, and those from the blank were mostly more negative than the measured ones.", "threshold_shift_of_all_cells_V": {"mean": -0.483, "standard_error": 0.069, "cells": 128, "mean_from_the_stack_with_no_layer": -0.269}, "r2SCAN": {"vacuum_step_hafnia_less_silica_eV": 0.658, "slab_gap_eV": 3.086, "highest_filled_state_shares": {"O": 0.96, "Si": 0.0, "Hf": 0.04, "Bi": 0.0}, "lowest_empty_state_shares": {"O": 0.55, "Si": 0.24, "Hf": 0.02, "Bi": 0.19}, "threshold_shift_V": -2.254, "largest_force_left_eV_per_angstrom": 0.965, "dopants": {"Bi": {"effective_coordination_number": 3.37, "oxygen_bond_angstrom": 2.184, "share_of_its_oxygens_on_Si": 0.62, "share_of_its_oxygens_on_Hf": 0.69}}, "Si_O_Si_bridges": 41, "oxygens_on_one_Si": 15, "O_O_bonds": 0}, "structure_from_the_learned_potentials": {"cell_angstrom": [10.5, 10.5, 28.0], "elements": "O O Si O O O O O O Si Si O Si Si Si O O O Si O O O Si O O O Si Si O O Si O O O Si O Si O O Si O O O O O Si O Si O Si Si O O Si Si Si O O O O O Si O O O O Si Si O O O O Hf O O Hf Hf O O Hf O O O Hf O O O O O O O O O Hf O O O Hf Hf O O Hf O Hf O O Hf O Hf O Hf O O O Hf O Hf Hf O O O O O Hf Hf O Hf Hf Hf Hf O O O O O O Hf O O O O Hf O O O Bi O Bi O O O Bi Bi O", "tags": "0111101110000010111110111110000101101110001000100110001101101110110101012112212111112221121122221122211112222121211112222211211211111122112222221111111111", "positions_angstrom": [[4.499, 5.243, 7.997], [0.224, 1.542, 11.526], [1.619, 2.608, 14.474], [5.117, 8.447, 14.374], [8.252, 9.221, 14.912], [5.368, 9.921, 7.827], [6.799, 3.796, 12.919], [9.088, 0.142, 10.043], [8.356, 8.101, 9.801], [0.792, 3.009, 8.648], [7.914, 2.068, 6.373], [8.447, 5.785, 8.507], [2.76, 0.124, 5.633], [0.438, 2.083, 5.863], [3.854, 8.449, 10.841], [2.792, 8.955, 5.22], [0.435, 4.257, 11.596], [0.53, 6.723, 12.227], [8.976, 6.588, 9.795], [4.662, 8.153, 18.091], [2.224, 8.131, 11.027], [0.823, 3.657, 5.478], [5.836, 0.195, 11.254], [5.962, 0.939, 9.823], [4.35, 7.374, 12.086], [8.243, 2.231, 11.47], [1.194, 2.863, 11.474], [3.788, 9.513, 8.021], [1.086, 4.467, 7.929], [6.609, 2.054, 5.368], [2.963, 7.455, 6.05], [2.878, 6.957, 14.196], [4.731, 3.863, 5.743], [5.81, 1.479, 12.23], [3.804, 6.244, 9.068], [4.02, 1.155, 5.215], [1.32, 6.826, 10.773], [8.911, 6.823, 13.704], [4.567, 9.779, 11.626], [8.201, 5.135, 7.05], [9.337, 1.757, 5.62], [6.716, 5.608, 6.481], [4.866, 0.776, 14.66], [8.079, 3.522, 7.078], [2.84, 0.066, 7.252], [6.01, 0.874, 8.243], [4.672, 7.371, 9.724], [5.057, 2.26, 5.901], [9.622, 5.495, 6.28], [9.438, 1.64, 10.538], [7.173, 2.241, 12.69], [3.342, 8.028, 7.528], [1.396, 0.926, 5.173], [5.08, 5.308, 6.468], [10.06, 7.782, 13.082], [4.383, 7.155, 13.673], [7.493, 1.018, 7.564], [9.533, 8.926, 12.044], [1.834, 2.826, 9.92], [1.676, 6.366, 6.067], [2.487, 5.868, 9.891], [5.192, 9.675, 17.892], [9.816, 2.706, 9.362], [4.261, 6.503, 5.67], [3.484, 9.533, 9.565], [8.469, 5.776, 11.069], [0.707, 5.04, 6.417], [8.538, 9.328, 10.832], [0.707, 1.94, 7.445], [0.108, 6.801, 9.699], [5.08, 1.998, 7.514], [4.189, 0.359, 17.491], [9.204, 4.778, 21.288], [9.402, 7.561, 19.139], [0.372, 4.708, 17.072], [3.953, 2.191, 22.394], [7.453, 2.192, 22.396], [2.071, 2.626, 12.851], [5.702, 6.14, 22.768], [1.676, 7.67, 15.659], [6.164, 5.102, 19.079], [0.213, 7.55, 17.074], [9.166, 5.058, 19.092], [6.414, 1.278, 15.711], [0.449, 8.915, 21.012], [9.206, 3.336, 22.818], [3.952, 8.914, 21.009], [1.896, 10.163, 19.002], [2.597, 3.742, 15.119], [3.957, 6.192, 20.81], [6.28, 9.721, 16.606], [2.14, 4.954, 19.126], [7.447, 8.913, 21.01], [9.197, 10.027, 21.295], [7.451, 6.194, 20.81], [9.198, 0.892, 22.768], [2.498, 6.3, 16.899], [6.833, 8.107, 15.456], [5.7, 10.03, 21.298], [7.457, 3.664, 21.002], [2.202, 3.334, 22.811], [0.415, 6.1, 18.612], [7.137, 6.911, 16.964], [2.238, 0.499, 17.229], [8.456, 1.187, 16.526], [0.453, 6.195, 20.808], [5.705, 4.78, 21.287], [5.702, 0.895, 22.774], [0.45, 7.437, 22.398], [7.647, 1.549, 14.068], [3.951, 7.438, 22.398], [1.868, 7.58, 19.081], [9.197, 8.582, 22.823], [7.984, 4.213, 16.631], [9.574, 3.154, 16.949], [5.383, 5.964, 14.202], [7.79, 6.439, 18.802], [0.451, 2.191, 22.392], [2.201, 6.138, 22.765], [3.955, 3.662, 21.0], [2.201, 0.892, 22.765], [0.449, 0.943, 20.809], [4.25, 4.707, 17.513], [6.13, 4.007, 17.378], [7.448, 7.438, 22.399], [7.121, 9.748, 11.49], [2.37, 4.158, 17.108], [2.201, 10.026, 21.293], [7.814, 1.014, 18.733], [0.249, 9.05, 18.555], [0.442, 8.508, 14.22], [9.075, 2.475, 18.714], [1.648, 2.358, 17.488], [6.091, 10.133, 19.146], [3.959, 0.943, 20.811], [2.201, 8.581, 22.821], [3.54, 6.61, 18.67], [0.334, 10.192, 16.845], [7.448, 0.944, 20.812], [0.453, 3.664, 20.998], [5.698, 8.585, 22.827], [2.205, 4.778, 21.287], [9.201, 6.14, 22.767], [5.704, 3.338, 22.813], [0.068, 2.79, 14.953], [9.743, 0.188, 15.003], [2.738, 9.275, 15.921], [4.79, 3.992, 13.756], [5.633, 3.218, 15.491], [9.142, 10.116, 19.15], [6.309, 2.066, 17.702], [3.355, 10.133, 13.992], [9.137, 4.85, 12.772], [2.049, 1.122, 15.012]]}, "structure_after_r2SCAN": {"cell_angstrom": [10.5, 10.5, 28.0], "elements": "O O Si O O O O O O Si Si O Si Si Si O O O Si O O O Si O O O Si Si O O Si O O O Si O Si O O Si O O O O O Si O Si O Si Si O O Si Si Si O O O O O Si O O O O Si Si O O O O Hf O O Hf Hf O O Hf O O O Hf O O O O O O O O O Hf O O O Hf Hf O O Hf O Hf O O Hf O Hf O Hf O O O Hf O Hf Hf O O O O O Hf Hf O Hf Hf Hf Hf O O O O O O Hf O O O O Hf O O O Bi O Bi O O O Bi Bi O", "tags": "0111101110000010111110111110000101101110001000100110001101101110110101012112212111112221121122221122211112222121211112222211211211111122112222221111111111", "positions_angstrom": [[4.499, 5.243, 7.997], [0.258, 2.2, 11.768], [2.091, 3.335, 14.35], [5.841, 9.187, 14.04], [9.016, 9.645, 14.979], [5.368, 9.921, 7.827], [7.008, 3.956, 12.773], [9.519, 0.333, 10.079], [8.677, 8.257, 9.701], [0.792, 3.009, 8.648], [7.914, 2.068, 6.373], [8.447, 5.785, 8.507], [2.76, 0.124, 5.633], [0.438, 2.083, 5.863], [3.964, 8.39, 10.837], [2.792, 8.955, 5.22], [0.988, 4.86, 11.523], [0.415, 6.934, 12.374], [9.107, 6.68, 9.725], [5.312, 8.998, 18.031], [2.437, 7.764, 11.197], [0.823, 3.657, 5.478], [6.0, 0.223, 11.194], [5.969, 1.064, 9.808], [4.812, 7.5, 12.046], [8.234, 2.197, 11.444], [1.475, 3.279, 11.427], [3.788, 9.513, 8.021], [1.086, 4.467, 7.929], [6.609, 2.054, 5.368], [2.963, 7.455, 6.05], [3.563, 7.804, 14.257], [4.731, 3.863, 5.743], [5.991, 1.407, 12.298], [3.886, 6.19, 9.121], [4.02, 1.155, 5.215], [1.365, 6.51, 10.902], [8.928, 7.42, 13.848], [4.715, 9.811, 11.455], [8.201, 5.135, 7.05], [9.337, 1.757, 5.62], [6.716, 5.608, 6.481], [5.12, 2.092, 14.624], [8.079, 3.522, 7.078], [2.84, 0.066, 7.252], [6.01, 0.874, 8.243], [4.761, 7.353, 9.684], [5.057, 2.26, 5.901], [9.622, 5.495, 6.28], [9.577, 1.853, 10.664], [7.265, 2.357, 12.739], [3.342, 8.028, 7.528], [1.396, 0.926, 5.173], [5.08, 5.308, 6.468], [10.238, 8.221, 13.199], [5.029, 7.813, 13.616], [7.493, 1.018, 7.564], [9.731, 9.223, 12.04], [1.895, 2.88, 9.872], [1.676, 6.366, 6.067], [2.59, 5.725, 9.828], [5.926, 10.445, 17.716], [9.864, 2.888, 9.437], [4.261, 6.503, 5.67], [3.381, 9.434, 9.559], [8.576, 5.985, 11.071], [0.707, 5.04, 6.417], [8.828, 9.497, 10.73], [0.707, 1.94, 7.445], [0.226, 6.781, 9.723], [5.08, 1.998, 7.514], [5.039, 1.263, 17.244], [9.867, 5.734, 21.19], [10.043, 8.553, 19.059], [1.008, 5.574, 16.973], [4.616, 3.148, 22.295], [8.116, 3.149, 22.297], [2.486, 3.164, 12.704], [6.365, 7.097, 22.67], [2.275, 8.552, 15.592], [6.739, 6.121, 19.015], [0.83, 8.52, 17.017], [9.724, 6.074, 18.933], [6.669, 2.14, 15.934], [1.112, 9.871, 20.914], [9.868, 4.292, 22.719], [4.615, 9.87, 20.911], [2.638, 11.084, 18.865], [3.022, 4.529, 14.957], [4.62, 7.149, 20.712], [6.833, 10.362, 16.331], [2.79, 5.843, 19.012], [8.11, 9.869, 20.912], [9.86, 10.983, 21.197], [8.114, 7.15, 20.712], [9.861, 1.849, 22.669], [2.984, 7.175, 16.839], [7.477, 8.599, 15.244], [6.363, 10.987, 21.2], [8.12, 4.62, 20.903], [2.865, 4.29, 22.713], [1.07, 7.04, 18.498], [7.624, 7.394, 16.82], [2.954, 1.379, 17.1], [8.832, 1.948, 16.514], [1.116, 7.151, 20.71], [6.368, 5.737, 21.188], [6.364, 1.852, 22.676], [1.112, 8.394, 22.3], [7.84, 1.872, 14.16], [4.614, 8.395, 22.3], [2.528, 8.488, 18.996], [9.86, 9.538, 22.724], [8.658, 5.017, 16.233], [10.213, 4.079, 16.743], [6.051, 6.69, 14.277], [8.41, 7.507, 18.746], [1.114, 3.147, 22.294], [2.863, 7.095, 22.666], [4.618, 4.619, 20.902], [2.864, 1.848, 22.667], [1.112, 1.9, 20.71], [4.884, 5.72, 17.313], [6.844, 5.187, 17.216], [8.11, 8.394, 22.301], [7.344, 9.846, 11.241], [3.023, 5.056, 16.988], [2.863, 10.982, 21.195], [8.483, 2.053, 18.673], [0.917, 10.014, 18.508], [0.877, 8.84, 14.125], [9.819, 3.435, 18.531], [2.45, 3.229, 17.385], [6.833, 11.006, 18.929], [4.622, 1.9, 20.712], [2.864, 9.538, 22.722], [4.192, 7.464, 18.586], [0.98, 11.165, 16.793], [8.111, 1.9, 20.713], [1.116, 4.62, 20.9], [6.361, 9.541, 22.729], [2.868, 5.734, 21.188], [9.864, 7.097, 22.668], [6.366, 4.294, 22.715], [0.54, 3.604, 14.777], [10.069, 0.937, 15.072], [3.393, 10.158, 15.804], [5.247, 4.717, 13.766], [6.187, 4.144, 15.521], [9.818, 11.123, 19.073], [6.965, 3.233, 17.75], [4.002, 11.025, 13.903], [9.311, 5.38, 12.887], [2.484, 1.87, 14.913]]}, "run_times": ["melt and quench of 2 cells with the learned potential PET-MAD, 64 runs (154 atoms): 1,754 to 5,091 s each on 4 vCPUs (AMD EPYC, Intel Xeon).", "r²SCAN relaxation, 128 runs (154 atoms): 95 to 1,143 s each on 16 vCPUs (AMD EPYC, Intel Xeon).", "HSE06 single point, 4 runs (154 atoms): 344 to 1,081 s each on 16 vCPUs (AMD EPYC, Intel Xeon)."]}